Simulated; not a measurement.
{"formula": "CsSr2AtO6", "space_group": "R3", "property": "spin–orbit splittings at the band edges", "method": {"name": "r²SCAN with spin–orbit coupling", "program": "dft", "known_error": "In our tests on 11 semiconductors with no atom heavier than tellurium, r²SCAN's split-off energies were typically 5% under the measured ones (in Carrier and Wei, arXiv:cond-mat/0403409), while its gaps are usually too narrow, and its spin splittings have had only one test against measurement (Sakano et al., arXiv:1205.3005)."}, "notes": ["The bands, and so the gap, were made self-consistent with spin–orbit coupling, with no atom moved.", "Coordinates of k are in the reciprocal axes of the conventional cell.", "The remaining notes are on the crystal's structure and ground state.", "Nearly all the compounds of At from which the hull is built are copies of like elements' compounds, so a missing competing phase is likelier than usual.", "Spin–orbit coupling, left out unless a result names it, is strong in At. In our r²SCAN tests it raised four astatides' formation energies by 0.2 eV per At atom, lowered KAtF₄'s by as much, and narrowed the astatides' gaps by up to 0.9 eV.", "The gap in r²SCAN is typically 20 to 30% too narrow, by our tests."], "structure": {"cell": {"a": 6.238, "c": 16.827}, "sites": [["Cs", "3a", 0, 0, 0], ["Sr", "3a", 0, 0, 0.217], ["Sr", "3a", 0, 0, 0.7411], ["At", "3a", 0, 0, 0.541], ["O", "9b", 0.0217, 0.2831, 0.4775], ["O", "9b", 0.123, 0.7328, 0.2826]], "relaxed_in": "r²SCAN", "starting_structure": "a guess, made by putting other elements into another crystal's structure, with its cell estimated from like compounds, by learned potentials and a fit to DFT's volumes"}, "values": {"r²SCAN_gap_without_the_coupling_eV": 1.73, "r²SCAN_gap_with_the_coupling_eV": 1.77, "valence_top_at": "zone-boundary point k = (0, 0, 1.5)", "conduction_bottom_at": "Γ", "valence_spin_splitting_meV": 0, "valence_spin_splitting_coefficient_α_eV_Å": "under 0.05", "conduction_spin_splitting_meV": 0, "conduction_spin_splitting_coefficient_α_eV_Å": "under 0.05"}, "ground_state": {"method": "r²SCAN", "program": "dft", "energy_above_hull_meV_per_atom": 53, "magnetic_order": "none"}, "notes_on_the_results": {"notes": ["Without the coupling, the valence edge at the zone-boundary point k = (0, 0, 1.5) has three levels within 175 meV. With it, the second pair of levels there lies 157 meV lower than the first, and the third 192 meV lower. The closest fit to one threefold level has a split-off energy of 47 meV. That doesn't count as a value, since unrelated levels can fit so small an energy by chance.", "Without the coupling, the conduction edge isn't a threefold level that lies clear of the other bands, so it gets no split-off energy.", "Spins at the valence edge: the band's two branches lie within 1 meV of each other. Near the zone-boundary point k = (0, 0, 1.5) they have no splitting that is linear in k, or one with a coefficient under 0.05 eV Å. The fit gives about 0.029, which is too small to be resolved here.", "Spins at the conduction edge: the band's two branches lie within 1 meV of each other. Near Γ they have no splitting that is linear in k, or one with a coefficient under 0.05 eV Å. The fit gives about 0.028, which is too small to be resolved here."]}, "run_times": {"this_property": ["r²SCAN+SOC single point with band energies (10 atoms, 4×4×4 k-mesh, with a search for the band edges over many further k-points): 74 s on 16 vCPUs (Intel Xeon)."]}}